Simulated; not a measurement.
{"formula": "NiPdGaF6", "space_group": "C2/c", "property": "Bader charges", "method": {"name": "r²SCAN+U (U = 2.4 eV on Ni), with Bader's analysis of the density", "program": "our DFT code", "known_error": "In our tests on over 100 crystals, our DFT code's and VASP's mean charges of an element differed by 0.01 e in the median, and by about 0.3 e at most, in perchlorates, where our DFT code's match a calculation with all the electrons."}, "notes": ["A Bader charge is not an oxidation state: in a salt it's usually smaller, and in an alloy it also counts how the atoms share the space.", "Our own script averages the atoms' charges, and gives any maximum of the density on a bond between two like atoms of a non-metal or metalloid to those atoms.", "The remaining notes are on the crystal's structure and ground state.", "r²SCAN+U can choose the wrong magnetic order, or give one to a crystal that really has none."], "caution": "The crystal's structure or ground state is in some doubt; see the notes after the results.", "values": {"mean_charges_e": {"Ni": 1.49, "Pd": 0.81, "Ga": 2.19, "F": -0.75}, "mean_basin_volumes_Å3": {"Ni": 9.0, "Pd": 21.1, "Ga": 6.6, "F": 13.8}}, "structure": {"cell": {"a": 5.18, "b": 9.058, "c": 10.263, "beta": 94.54}, "sites": [["Ni", "4e", 0, 0.3722, 0.25], ["Pd", "4a", 0, 0, 0], ["Ga", "4e", 0, 0.7057, 0.25], ["F", "8f", 0.1499, 0.4538, 0.8523], ["F", "8f", 0.1867, 0.1472, 0.8552], ["F", "8f", 0.2151, 0.2221, 0.3497]], "relaxed_in": "r²SCAN+U (U = 2.4 eV on Ni)", "starting_structure": "a calculated one from the Alexandria database"}, "ground_state": {"method": "r²SCAN+U", "program": "our DFT code", "energy_above_hull_meV_per_atom": 139, "magnetic_order": "antiferromagnetic", "kind_of_order_is_decided_in_this_method": false}, "notes_on_the_results": {"notes": ["The remaining notes are on the crystal's structure and ground state.", "The crystal's relaxation began in space group P-31c with 18 atoms in the primitive cell, and didn't keep that symmetry.", "The magnetic order is undecided, since the lowest states are too close to rank with confidence.", "The gap depends on the order: in r²SCAN+U and on the same k-points, another state, with a net moment of 1.0 μB per formula unit, has a gap that is 0.08 eV narrower.", "The crystal has moments on Pd, which has no U, and in our tests on such compounds the gap in r²SCAN+U was typically a third of HSE06's."]}, "run_times": {"this_property": ["Our DFT code, r²SCAN+U single point with Bader charges (36 atoms, 96 k-points, spin-polarised): 79 s on 16 vCPUs (AMD EPYC)."]}}